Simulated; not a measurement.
{"formula": "InOF", "space_group": "Pbcm", "property": "relaxed structure and formation energy", "method": {"name": "r²SCAN", "program": "dft", "known_error": "On oxides and halides in our tests, it missed measured formation enthalpies by 0.07 eV per atom and volumes by 1% on average. Its competing phases and elements may have used any of our builds. Put on one zero, their energies agreed within 0.13 meV per atom in nine of ten, but about one magnetic run in fifty ended in another state."}, "notes": ["A learned potential took the relaxation's first steps, and DFT finished it. No distortion of lower symmetry was looked for, except any that an order of spins or orbitals brings, so the crystal may be unstable against one.", "The hull is built from a list of measured and predicted phases of these elements, in the same method. Most of those were relaxed by a learned potential and then loosely by DFT, which in a few left the potential's cell as it was.", "The formation energy is relative to tetragonal In, O₂ molecules and F₂ molecules.", "The gap of an oxide of Zn, Cd, In or tetravalent Sn in r²SCAN is often half the real one."], "values": {"formation_energy_eV_per_atom": -2.266, "energy_above_hull_meV_per_atom": 37, "cohesive_energy_eV_per_atom": 4.31, "band_gap_eV": 1.8, "gap_is_direct": true, "least_direct_gap_eV": 1.8, "density_g_per_cm3": 6.6, "volume_Å3_per_atom": 12.56, "magnetic_order": "none", "dimensions_of_bonding": 3, "is_polar": false, "nearest_neighbours_Å": {"In–F": 2.1, "In–O": 2.16}, "neighbours": {"In": "2 F at 2.10 and 2.23 Å and 4 O at 2.16 Å [InF₂O₄ trigonal prism]", "O": "4 In at 2.16 Å", "F": "2 In at 2.10 and 2.23 Å (148° apart)"}, "shortest_distances_of_other_pairs_Å": {"In–In": 3.29}, "lowest_mixture_of_other_formulas": [{"formula": "In2OF4", "space_group": "C2/c", "share_of_atoms": 0.583, "formation_energy_eV_per_atom": -2.588, "structure_is_from": "our own calculations"}, {"formula": "In2O3", "space_group": "Ia-3", "share_of_atoms": 0.417, "formation_energy_eV_per_atom": -1.851, "structure_is_from": "the Materials Project"}], "energy_above_that_mixture_meV_per_atom": 14}, "measured": ["Measured on InOF (Fddd): density 6.6 g/cm³.", "Measured on InOF (Fddd): volume 12.48 Å³/atom (diffraction)."], "structure": {"cell": {"a": 5.034, "b": 5.412, "c": 5.533}, "sites": [["In", "4d", 0.1862, 0.0223, 0.25], ["O", "4c", 0.9648, 0.25, 0], ["F", "4d", 0.433, 0.364, 0.25]], "relaxed_in": "r²SCAN", "before_relaxation": {"source": "a calculated one from the Alexandria database", "space_group": "Pbcm", "cell": {"a": 5.136, "b": 5.483, "c": 5.624}, "sites": [["In", "4d", 0.186, 0.0206, 0.25], ["O", "4c", 0.9695, 0.25, 0], ["F", "4d", 0.4374, 0.3606, 0.25]]}}, "notes_on_the_results": {"notes": ["Through its 4 O and 2 F, In shares edges with 4 In, and corners with 6 In (In–O/F–In 118 to 148°).", "The crystal lies 37 meV per atom above another structure of this formula, one from the Materials Project in space group Fddd. That structure has a formation energy of −2.304 eV per atom and 12.6 Å³ per atom, and is listed with 12 atoms in its primitive cell. On its own mesh of k-points, that structure's gap is 2.1 eV in r²SCAN.", "No moments survive from a start with parallel spins.", "The band gap is direct, at Γ."]}, "run_times": {"relaxation_and_ground_state": ["The learned potential PET-MAD, first guess at the structure, which DFT may not use (12 atoms): 12 s on 4 vCPUs (Intel Xeon).", "r²SCAN single point, 2 runs (12 atoms): 8 s (250 k-points) and 17 s (54 k-points, spin-polarised) on 4 vCPUs.", "r²SCAN relaxation (12 atoms, 54 k-points, 6 steps): 12 s on 4 vCPUs (Intel Xeon).", "r²SCAN single point with band energies, 2 runs (12 atoms, 54 k-points): 6 s (bands at 15 k-points) and 31 s (bands at 95 k-points) on 4 vCPUs.", "Together these used 5.7 vCPU-minutes."]}}